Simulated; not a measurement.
{"formula": "Zr3Ni4Bi2Sb2", "space_group": "I-42m", "property": "electronic permittivity and Born charges", "method": {"name": "HSE06 perturbation theory, with the ions held, on the structure from r²SCAN", "program": "dft", "known_error": "In our tests of HSE06 on 19 crystals without moments, the electronic permittivity was typically 2% from the measured one, and at worst 35% too low."}, "notes": ["The structure's stability wasn't tested in HSE06.", "The values leave out spin–orbit coupling."], "caution": "Some of these results are doubtful; see the notes after them.", "structure": {"cell": {"a": 6.155, "c": 12.026}, "sites": [["Zr", "2a", 0, 0, 0], ["Zr", "4d", 0, 0.5, 0.25], ["Ni", "8i", 0.2365, 0.2365, 0.1256], ["Bi", "4e", 0, 0, 0.2686], ["Sb", "4c", 0, 0.5, 0]], "relaxed_in": "r²SCAN", "starting_structure": "a calculated one from the Open Quantum Materials Database"}, "values": {"electronic_permittivity": null, "refractive_index": null, "principal_refractive_indices": null, "birefringence": null, "reflectance_below_the_gap": null, "electronic_polarisability_Å3_per_formula_unit": null, "electronic_permittivity_tensor": null, "born_charges_e": null}, "ground_state": {"method": "r²SCAN", "program": "dft", "energy_above_hull_meV_per_atom": 20, "magnetic_order": "none"}, "notes_on_the_results": {"notes": ["Those differ slightly, which adds to the error of any difference between the runs, and can by itself fail a check.", "The numbers that follow are only as calculated, and are too unsure to count as results. The response to a field didn't converge with the k-points of our usual mesh, and no finer one was run.", "Electronic permittivity ε∞, with the ions held: 17.28 in the plane of a and b and 16.43 along c, with a mean of 17.00. Well below the gap and above the vibrations, the mean gives a refractive index of 4.123, and the birefringence is 0.103, with the lower index for a field along c.", "Born charges in e, as means over directions: Zr1 +2.89 (principal values +2.20, +3.23 and +3.23), Zr2 +2.66, Ni −2.81 (principal values −3.15, −3.09 and −2.20), Bi +1.06 (principal values +0.85, +0.88 and +1.43), Sb +0.47 (principal values +0.11, +0.26 and +1.04).", "Where the gap without exact exchange is narrow or closed, as it is here, HSE06's electronic permittivity can be far off.", "The remaining notes are on the crystal's structure and ground state.", "The crystal lies 20 meV per atom above another structure of this formula, one from OQMD in space group I-42m too but with its atoms arranged differently.", "Without spin–orbit coupling, a narrow gap in r²SCAN of a compound of Sb, Te, Hg or Tl can be too wide as well as too narrow."]}, "run_times": {"this_property": ["HSE06 single point (11 atoms, 32 k-points): 24 s on 16 vCPUs (Intel Xeon).", "HSE06 DFPT permittivity and Born charges with their ground state (11 atoms, 32 k-points): 15 min on 16 vCPUs (Intel Xeon).", "r²SCAN DFPT permittivity and Born charges with their ground state (11 atoms, 32 k-points): 7.9 min on 4 vCPUs (Intel Xeon).", "r²SCAN DFPT permittivity and Born charges with their ground state (11 atoms, 5×5×5 k-mesh, further k-points of its own for the field's response): 61 s on 16 vCPUs (Intel Xeon).", "Together these used 5.0 vCPU-hours."]}}